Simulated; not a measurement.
{"material": "amorphous Ga₆₃Zn₃₇ oxide", "nominal_atomic_percent": {"Ga": 27.21, "O": 56.8, "Zn": 15.98}, "how_its_cells_were_made": "The learned potential PET-MAD-S 1.6 cooled 6 melts of about 100 atoms (starting temperature 3000 to 3400 K) at 65 to 76 K/ps, with its pressure corrected to DFT's, to 45% of their starting temperature, and then to 300 K in a few ps. VASP, in r²SCAN+rVV10 without spin, then relaxed each glass's atoms and volume at 0 K. Springs kept the hot anions from pairing. So fast a quench leaves more disorder than a real glass has, and the composition may really crystallise or unmix.", "cell": "Number 2 of 6. One cell's values scatter about the glass's.", "atoms_in_the_cell": {"Ga": 26, "O": 55, "Zn": 16}, "structure": {"method": "A learned potential's quench, last relaxed in r²SCAN+rVV10 by our DFT code.", "cubic_cell_side_angstrom": 10.591, "positions_angstrom": {"Ga": [[8.67, 6.07, 6.99], [5.9, 0.26, 3.88], [7.59, 5.6, 1.42], [9.77, 8.07, 2.15], [2.02, 1.43, 0.7], [3.1, 0.53, 8.79], [7.79, 8.96, 7.14], [2.36, 10.1, 5.77], [6.03, 8.21, 2.13], [10.09, 0.32, 5.8], [8.96, 0.55, 2.59], [4.74, 4.3, 4.7], [6.79, 3.0, 2.47], [0.36, 8.1, 8.05], [10.37, 3.31, 5.93], [10.03, 5.31, 10.32], [7.69, 7.7, 4.37], [8.33, 2.64, 0.02], [0.98, 5.3, 7.69], [3.9, 3.95, 7.92], [3.04, 6.91, 9.35], [10.39, 3.36, 2.34], [5.99, 5.98, 9.3], [4.12, 1.57, 6.36], [1.08, 9.24, 0.02], [1.77, 4.67, 4.52]], "O": [[0.45, 4.81, 1.28], [6.69, 9.24, 3.54], [6.68, 8.32, 5.89], [6.23, 3.47, 4.16], [5.24, 4.32, 9.14], [3.27, 2.74, 0.31], [0.61, 3.94, 9.33], [1.59, 4.14, 6.26], [9.42, 2.01, 1.43], [2.82, 1.19, 5.07], [7.36, 9.29, 8.89], [10.16, 9.25, 9.44], [9.25, 7.83, 7.13], [4.59, 6.05, 5.22], [8.98, 6.89, 0.86], [4.25, 7.71, 2.4], [3.42, 2.18, 8.03], [6.29, 6.58, 0.38], [2.77, 5.32, 8.4], [0.25, 1.73, 6.75], [7.07, 6.16, 7.88], [2.64, 8.94, 4.38], [3.25, 3.92, 3.69], [1.35, 2.22, 2.2], [6.62, 2.13, 0.67], [7.3, 1.27, 3.12], [8.35, 4.18, 2.53], [1.19, 6.98, 6.76], [8.61, 2.89, 5.52], [0.67, 9.54, 6.3], [9.84, 4.73, 7.1], [10.04, 0.45, 4.02], [1.74, 6.38, 3.84], [0.17, 6.45, 9.1], [4.75, 7.35, 8.85], [5.71, 0.85, 5.62], [7.04, 6.81, 2.84], [9.07, 9.66, 1.51], [7.84, 6.03, 5.33], [2.19, 10.24, 1.13], [1.43, 0.85, 9.6], [4.48, 0.54, 2.68], [2.05, 8.45, 9.19], [8.93, 1.86, 9.11], [4.49, 0.09, 9.86], [5.74, 4.4, 1.64], [8.49, 0.06, 6.75], [0.13, 3.87, 4.1], [4.67, 3.44, 6.33], [0.86, 8.03, 1.45], [9.55, 7.89, 3.96], [6.31, 9.29, 0.71], [2.96, 5.99, 0.44], [3.52, 10.34, 7.17], [8.35, 4.5, 10.46]], "Zn": [[5.45, 0.48, 0.89], [0.6, 7.73, 5.07], [5.93, 6.61, 6.39], [8.15, 8.6, 10.59], [5.08, 3.28, 0.15], [2.86, 2.0, 3.37], [7.39, 1.63, 5.94], [2.1, 4.22, 10.53], [8.93, 0.04, 8.86], [3.53, 7.25, 4.26], [3.14, 9.51, 2.59], [5.44, 9.07, 9.46], [0.26, 2.18, 8.64], [8.01, 4.37, 4.47], [4.62, 5.95, 1.46], [1.61, 6.33, 1.89]]}}, "density": {"method": "The volume that VASP's r²SCAN+rVV10 gave after the learned potential's quench.", "known_error": "It was 4% from the measured density (root mean square) in 45 oxide glasses and dense films.", "g_per_cm3": 5.23}, "thermal_conductivity": {"method": "Calculated by the harmonic theory of Allen and Feldman, in r²SCAN+rVV10 without spin, by our plane-wave PAW DFT code. That relaxed the cell's atoms again at its volume, to 0.003 eV/Å, and found its force constants by perturbation theory, at 500 eV and Γ. They were interpolated to 4×4×4 wavevectors, with the long-ranged forces of the Born charges. A mode's diffusivity sums its couplings to the others by the heat flux, and we gave that sum's delta function a Gaussian's standard deviation of 1.1 meV, which is four spacings of the lower half of the modes. The modes have Bose–Einstein statistics, and the structure is frozen at every temperature. Anharmonicity, the long free paths of sound waves, any electrons' heat and a film's interfaces are left out.", "known_error": "It usually reads low, and it failed its check on films. For about 55 bulk oxide glasses at room temperature, it gave a median 0.8 of the measured value, and 0.65 to 1.1 for eight in ten. About a quarter of those were measured as diffusivities, which we multiplied by our own heat capacities. For 19 oxide and nitride films the median was 0.8 too, but that range was 0.5 to 1.6, and it predicted the changes between one laboratory's films no better than assuming none. In–Zn and In–Ga–Zn oxides read 0.45 to 0.75, and no oxide of Hf or Zr could be checked. Other temperatures are nearly unchecked, and the cold values can be much lower still, as Si₃N₄'s was at 100 K.", "at_300_k_w_per_m_k": 0.782, "along_x_y_and_z_at_300_k_w_per_m_k": [0.695, 0.851, 0.801], "by_temperature_w_per_m_k": {"100 K": 0.463, "150 K": 0.596, "200 K": 0.682, "250 K": 0.741, "300 K": 0.782, "400 K": 0.832, "500 K": 0.86, "600 K": 0.877}}, "dielectric_response": {"method": "Perturbation theory in r²SCAN+rVV10 by our DFT code, on a shifted 2×2×2 mesh, with the ions' part from the harmonic modes at Γ. One soft mode can dominate that part in a cell.", "known_error": "These weren't themselves checked against measurements. In 356 oxide cells both constants were a median 2% above those of a method in VASP, whose static constant erred by about 25% against measured oxides. That one was 1.6 to 1.8 times too high for five of nine films with much La or Zr, and only 0.4 to 0.6 of the four highest measured constants, those of Nb₂O₅, SrTa₂O₆, LaLuO₃ and a bismuth borate.", "electronic_dielectric_constant": 3.65, "static_dielectric_constant": 13.7, "mean_born_charges_e": {"Ga": 2.88, "O": -1.97, "Zn": 2.11}}, "run_times": ["r²SCAN+rVV10 relaxation, perturbation theory with a field and Allen–Feldman sums in our DFT code (97 atoms): 538 s on 16 vCPUs (AMD EPYC)."]}